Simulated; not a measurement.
{"formula": "Sr2CaO3", "space_group": "Fddd", "property": "quasiparticle band gap", "method": {"name": "G₀W₀ from r²SCAN, without phonons or spin–orbit coupling, but for the values that name the coupling", "program": "dft", "known_error": "In our tests on 25 oxides such as SnO₂, CaO and LaAlO₃, G₀W₀ from r²SCAN missed 12 measured band gaps by 0.4 eV on average, either way, and lay 0.3 above 13 edges of absorption."}, "notes": ["For the gap with spin–orbit coupling, each band edge is moved as the coupling moves it in r²SCAN.", "Excitons absorb light below this gap: by some tens of meV in a covalent semiconductor, by up to several tenths of an eV in an oxide, and by 1 to 4 eV where molecular ions or separate groups, such as NO₂⁻ or VO₄³⁻, hold them.", "The DFT code gives the quasiparticle levels, and our own scripts extrapolate them in plane waves and k-points and interpolate them onto a denser mesh of k-points.", "Coordinates of k are in the reciprocal axes of the conventional cell."], "caution": "Some of these results are doubtful; see the notes after them.", "values": {"band_gap_eV": 5.83, "gap_type": "direct, or nearly so", "valence_top_at": "Γ", "conduction_bottom_at": "Γ", "least_direct_gap_eV": 5.83, "numerical_error_eV": 0.12, "quasiparticle_weight_at_valence_top": 0.77, "quasiparticle_weight_at_conduction_bottom": 0.85, "gap_between_the_same_states_in_r²SCAN_eV": 3.87, "gap_between_the_same_states_with_bare_exchange_eV": 13.4, "band_gap_with_spin_orbit_eV": 5.81, "least_direct_gap_with_spin_orbit_eV": 5.81}, "structure": {"origin_choice": 2, "cell": {"a": 7.134, "b": 10.085, "c": 21.387}, "sites": [["Sr", "16g", 0.125, 0.125, 0.041], ["Sr", "16g", 0.125, 0.125, 0.3761], ["Ca", "16g", 0.125, 0.125, 0.5419], ["O", "16e", 0.386, 0.125, 0.125], ["O", "32h", 0.1197, 0.3693, 0.7109]], "relaxed_in": "r²SCAN", "starting_structure": "a calculated one from the Alexandria database"}, "ground_state": {"method": "r²SCAN", "program": "dft", "energy_above_hull_meV_per_atom": 26, "band_gap_eV": 3.87, "magnetic_order": "none"}, "notes_on_the_results": {"notes": ["Other k-points, in another valley or along a flat band, lie so near an edge in energy that whether the gap is direct is too close to tell. Taken at face value, the conduction band is about as high at the zone-boundary point k = (0, 1, 0) as at Γ.", "On 15 k-points, with the screening and the empty bands cut off at 100 eV, G₀W₀'s gap is an unconverged 5.23 eV. Extrapolating the mesh, from 9 and 15 points, changes that by +0.01 eV. Extrapolating the basis, by runs with harder PAW files and cutoffs of up to 260 eV on a coarser mesh, and by a remainder that is fitted to higher cutoffs in small cells, changes it by +0.59 eV. An edge lies between the mesh's points, where the correction is interpolated. The numerical error is about ±0.12 eV, mostly from the basis.", "Spin–orbit coupling changes r²SCAN's gap by under 0.02 eV."]}, "run_times": {"this_property": ["G₀W₀@r²SCAN quasiparticle energies with their ground state, 3 runs (24 atoms): from 28 s (3 k-points, 969 bands, 100 eV screening cutoff) to 67 s (3 k-points, 1,036 bands, 105 eV screening cutoff) on 4 vCPUs (Intel Xeon), summing to 2.7 min.", "G₀W₀@r²SCAN quasiparticle energies with their ground state, 2 runs (24 atoms): 37 s (3 k-points, 1,947 bands, 165 eV screening cutoff) and 45 s (15 k-points, 969 bands, 100 eV screening cutoff) on 16 vCPUs (Intel Xeon).", "G₀W₀@r²SCAN quasiparticle energies with their ground state (24 atoms, 3 k-points, 3,758 bands, 260 eV screening cutoff): 61 s on 60 vCPUs (Intel Xeon).", "r²SCAN single point with band energies (24 atoms, 32 k-points, bands at 7 k-points): 16 s on 4 vCPUs (Intel Xeon).", "r²SCAN+SOC single point with band energies (24 atoms, 32 k-points, with a search for the band edges over many further k-points): 60 s on 16 vCPUs (Intel Xeon).", "Together these used 1.8 vCPU-hours."]}}